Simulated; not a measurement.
{"formula": "V2SeS3", "space_group": "Pm", "property": "magnetic moments under pressure", "method": {"name": "r²SCAN+rVV10, from cells of slightly less and more volume with the shape and atoms relaxed, at 0 K", "program": "dft", "known_error": "In our tests of r²SCAN on three strongly magnetic metals, the net moment's fall with pressure was within 12% of the measured one in two of them, but three times too small in YFe₂, and in 29 crystals whose d ln m/d ln V was 1 or more, another meta-GGA found no magnetic order in half, and typically differed by a factor of two in the rest."}, "notes": ["Its molecules, chains or layers are only weakly bound to one another, so the modulus, and any slope per GPa, is rough.", "The remaining notes are on the crystal's structure and ground state.", "Without a U, r²SCAN+rVV10 can turn an insulating sulfide or selenide with moments into a metal, as r²SCAN did GaV₄S₈ in our tests, though most such metals had no gap in HSE06 either.", "r²SCAN+rVV10 can give a metal moments that are too large, or that the real one lacks, and can choose the wrong order."], "caution": "The crystal's structure or ground state is in some doubt; see the notes after the results.", "structure": {"cell": {"a": 5.782, "b": 3.266, "c": 5.821, "beta": 89.82}, "sites": [["V", "1a", 0, 0, 0], ["V", "1b", 0.459, 0.5, -0.0043], ["Se", "1a", 0.6515, 0, 0.7318], ["S", "1a", 0.315, 0, 0.2455], ["S", "1b", 0.1487, 0.5, 0.7452], ["S", "1b", 0.8107, 0.5, 0.2216]], "relaxed_in": "r²SCAN+rVV10", "starting_structure": "a calculated one from the Open Quantum Materials Database"}, "values": {"log_moment_slope_with_log_volume": 0.54, "hydrostatic_bulk_modulus_GPa": 34.1}, "ground_state": {"method": "r²SCAN+rVV10", "program": "dft", "energy_above_hull_meV_per_atom": 52, "magnetic_order": "ferromagnetic", "kind_of_order_is_decided_in_this_method": false}, "notes_on_the_results": {"notes": ["With 2% less and more volume (steps of 0.02 in ln V), and the shape and atoms relaxed, in the same magnetic order, the pressure changes by +0.74 and −0.62 GPa, which is a bulk modulus of 34.1 GPa. Each 1% of volume changes a by 0.04%, b by 0.14% and c by 0.82%, and the angles too.", "The integral of the spin density's size, which is 0.53 μB per atom, changes by −1.17% when squeezed and by +0.98% when stretched, so d ln m/d ln V is 0.54. The net moment changes by +0.001 and +0.001 μB per formula unit.", "The remaining notes are on the crystal's structure and ground state.", "The magnetic order is undecided, since the lowest states are too close to rank with confidence."]}, "run_times": {"this_property": ["r²SCAN+rVV10 relaxation in a fixed cell, 9 runs (6 atoms, 784 k-points, spin-polarised): from 23 s (1 step) to 53 s (5 steps) on 16 vCPUs, summing to 5.8 min."]}}